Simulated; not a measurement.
{"series": "exchange with a surface group, as the crystal changes (reaction: Ge₂H₆(g) + H* → GeH₃* + GeH₄(g); face: (110); cover of the other sites: H)", "what_changes": "the crystal", "about": "These values are gathered from the members' own records, and the series may have further members that aren't given here. A pair of members is compared in the methods that have both. The methods disagree on it if two put it in opposite orders, each by more than any stated margin, and it's otherwise too close to tell if one is within that margin. Signs are counted likewise. A percentage is null where the mean size is within the margin. Agreement between methods doesn't show that they're right.", "quantities": [{"quantity": "the barrier from the lowest earlier minimum on the surface to the saddle, in eV", "methods_and_checks": ["Plane-wave PAW DFT on slabs in the DFT code, with no zero-point terms. A learned potential proposed the structures, r²SCAN+rVV10 converged them, and any other method is a single point on those. This sort of step hasn't been checked against measurements. Where 17 of our saddles' energies from the gas were set against experiments, mostly for small molecules on silicon and metals, r²SCAN+rVV10 was off by 0.38 eV on average (70% of their mean size), and too low in 16. On the same structures the error was 0.30 eV (55%) in rev-vdW-DF2, 0.28 eV (51%) in RPBE. RPBE has no dispersion term, so can put a state that dispersion binds, as it does a large adsorbed molecule, far too high. The methods' agreement is therefore also counted without it. A value “on a cluster” is a hybrid's on the slab, corrected to the named method on a cluster that is cut from it, and so isn't independent of that hybrid's."], "members": [{"member": "Ge, at a surface Ge atom", "r²SCAN+rVV10": 1.51, "CCSD(T) on a cluster": 1.67, "HSE06-D3(BJ)": 1.56, "rev-vdW-DF2": 1.35, "RPBE": 1.4, "ωB97M-V": 1.66}, {"member": "Si, at a surface Si atom", "note": "Its own record lists a doubt.", "r²SCAN+rVV10": 1.5, "CCSD(T) on a cluster": 1.66, "HSE06-D3(BJ)": 1.56, "rev-vdW-DF2": 1.35, "RPBE": 1.55, "ωB97M-V": 1.65}], "agreement": {"margin": 0.03, "all methods but CCSD(T) on a cluster and RPBE": {"on_each_member's_sign": {"agree": 2, "disagree": 0}, "on_each_pair's_order": {"agree": 0, "disagree": 0, "too_close_to_tell": 1}}, "all methods": {"on_each_member's_sign": {"agree": 2, "disagree": 0}, "on_each_pair's_order": {"agree": 0, "disagree": 0, "too_close_to_tell": 1}}, "HSE06-D3(BJ) against r²SCAN+rVV10": {"on_each_member's_sign": {"agree": 2, "disagree": 0}, "on_each_pair's_order": {"agree": 0, "disagree": 0, "too_close_to_tell": 1}, "mean_difference": 0.055, "mean_absolute_difference_as_percent_of_the_mean_size": 3.7, "mean_absolute_difference_in_changes_between_members_as_percent_of_their_mean_size": null}, "rev-vdW-DF2 against r²SCAN+rVV10": {"on_each_member's_sign": {"agree": 2, "disagree": 0}, "on_each_pair's_order": {"agree": 0, "disagree": 0, "too_close_to_tell": 1}, "mean_difference": -0.155, "mean_absolute_difference_as_percent_of_the_mean_size": 10.3, "mean_absolute_difference_in_changes_between_members_as_percent_of_their_mean_size": null}, "ωB97M-V against r²SCAN+rVV10": {"on_each_member's_sign": {"agree": 2, "disagree": 0}, "on_each_pair's_order": {"agree": 0, "disagree": 0, "too_close_to_tell": 1}, "mean_difference": 0.15, "mean_absolute_difference_as_percent_of_the_mean_size": 10.0, "mean_absolute_difference_in_changes_between_members_as_percent_of_their_mean_size": null}, "CCSD(T) on a cluster against r²SCAN+rVV10": {"on_each_member's_sign": {"agree": 2, "disagree": 0}, "on_each_pair's_order": {"agree": 0, "disagree": 0, "too_close_to_tell": 1}, "mean_difference": 0.16, "mean_absolute_difference_as_percent_of_the_mean_size": 10.6, "mean_absolute_difference_in_changes_between_members_as_percent_of_their_mean_size": null}, "RPBE against r²SCAN+rVV10": {"on_each_member's_sign": {"agree": 2, "disagree": 0}, "on_each_pair's_order": {"agree": 0, "disagree": 0, "too_close_to_tell": 1}, "mean_difference": -0.03, "mean_absolute_difference_as_percent_of_the_mean_size": 5.3, "mean_absolute_difference_in_changes_between_members_as_percent_of_their_mean_size": null}}}, {"quantity": "the largest rise on the whole way from the reactants to the products, any desorption included, in eV", "methods_and_checks": ["Plane-wave PAW DFT on slabs in the DFT code, with no zero-point terms. A learned potential proposed the structures, r²SCAN+rVV10 converged them, and any other method is a single point on those. This sort of step hasn't been checked against measurements. Where 17 of our saddles' energies from the gas were set against experiments, mostly for small molecules on silicon and metals, r²SCAN+rVV10 was off by 0.38 eV on average (70% of their mean size), and too low in 16. On the same structures the error was 0.30 eV (55%) in rev-vdW-DF2, 0.28 eV (51%) in RPBE. RPBE has no dispersion term, so can put a state that dispersion binds, as it does a large adsorbed molecule, far too high. The methods' agreement is therefore also counted without it. A value “on a cluster” is a hybrid's on the slab, corrected to the named method on a cluster that is cut from it, and so isn't independent of that hybrid's."], "members": [{"member": "Ge, at a surface Ge atom", "r²SCAN+rVV10": 1.51, "CCSD(T) on a cluster": 1.67, "HSE06-D3(BJ)": 1.56, "rev-vdW-DF2": 1.35, "RPBE": 1.56, "ωB97M-V": 1.66}, {"member": "Si, at a surface Si atom", "note": "Its own record lists a doubt.", "r²SCAN+rVV10": 1.5, "CCSD(T) on a cluster": 1.66, "HSE06-D3(BJ)": 1.56, "rev-vdW-DF2": 1.35, "RPBE": 1.71, "ωB97M-V": 1.65}], "agreement": {"margin": 0.03, "all methods but CCSD(T) on a cluster and RPBE": {"on_each_member's_sign": {"agree": 2, "disagree": 0}, "on_each_pair's_order": {"agree": 0, "disagree": 0, "too_close_to_tell": 1}}, "all methods": {"on_each_member's_sign": {"agree": 2, "disagree": 0}, "on_each_pair's_order": {"agree": 0, "disagree": 0, "too_close_to_tell": 1}}, "HSE06-D3(BJ) against r²SCAN+rVV10": {"on_each_member's_sign": {"agree": 2, "disagree": 0}, "on_each_pair's_order": {"agree": 0, "disagree": 0, "too_close_to_tell": 1}, "mean_difference": 0.055, "mean_absolute_difference_as_percent_of_the_mean_size": 3.7, "mean_absolute_difference_in_changes_between_members_as_percent_of_their_mean_size": null}, "rev-vdW-DF2 against r²SCAN+rVV10": {"on_each_member's_sign": {"agree": 2, "disagree": 0}, "on_each_pair's_order": {"agree": 0, "disagree": 0, "too_close_to_tell": 1}, "mean_difference": -0.155, "mean_absolute_difference_as_percent_of_the_mean_size": 10.3, "mean_absolute_difference_in_changes_between_members_as_percent_of_their_mean_size": null}, "ωB97M-V against r²SCAN+rVV10": {"on_each_member's_sign": {"agree": 2, "disagree": 0}, "on_each_pair's_order": {"agree": 0, "disagree": 0, "too_close_to_tell": 1}, "mean_difference": 0.15, "mean_absolute_difference_as_percent_of_the_mean_size": 10.0, "mean_absolute_difference_in_changes_between_members_as_percent_of_their_mean_size": null}, "CCSD(T) on a cluster against r²SCAN+rVV10": {"on_each_member's_sign": {"agree": 2, "disagree": 0}, "on_each_pair's_order": {"agree": 0, "disagree": 0, "too_close_to_tell": 1}, "mean_difference": 0.16, "mean_absolute_difference_as_percent_of_the_mean_size": 10.6, "mean_absolute_difference_in_changes_between_members_as_percent_of_their_mean_size": null}, "RPBE against r²SCAN+rVV10": {"on_each_member's_sign": {"agree": 2, "disagree": 0}, "on_each_pair's_order": {"agree": 0, "disagree": 0, "too_close_to_tell": 1}, "mean_difference": 0.13, "mean_absolute_difference_as_percent_of_the_mean_size": 8.6, "mean_absolute_difference_in_changes_between_members_as_percent_of_their_mean_size": null}}}, {"quantity": "the saddle's energy from the gas, in eV", "methods_and_checks": ["Plane-wave PAW DFT on slabs in the DFT code, with no zero-point terms. A learned potential proposed the structures, r²SCAN+rVV10 converged them, and any other method is a single point on those. This sort of step hasn't been checked against measurements. Where 17 of our saddles' energies from the gas were set against experiments, mostly for small molecules on silicon and metals, r²SCAN+rVV10 was off by 0.38 eV on average (70% of their mean size), and too low in 16. On the same structures the error was 0.30 eV (55%) in rev-vdW-DF2, 0.28 eV (51%) in RPBE. RPBE has no dispersion term, so can put a state that dispersion binds, as it does a large adsorbed molecule, far too high. The methods' agreement is therefore also counted without it. A value “on a cluster” is a hybrid's on the slab, corrected to the named method on a cluster that is cut from it, and so isn't independent of that hybrid's."], "members": [{"member": "Ge, at a surface Ge atom", "r²SCAN+rVV10": 1.26, "CCSD(T) on a cluster": 1.35, "HSE06-D3(BJ)": 1.19, "rev-vdW-DF2": 1.12, "RPBE": 1.56, "ωB97M-V": 1.35}, {"member": "Si, at a surface Si atom", "note": "Its own record lists a doubt.", "r²SCAN+rVV10": 1.27, "CCSD(T) on a cluster": 1.36, "HSE06-D3(BJ)": 1.2, "rev-vdW-DF2": 1.11, "RPBE": 1.71, "ωB97M-V": 1.35}], "agreement": {"margin": 0.03, "all methods but CCSD(T) on a cluster and RPBE": {"on_each_member's_sign": {"agree": 2, "disagree": 0}, "on_each_pair's_order": {"agree": 0, "disagree": 0, "too_close_to_tell": 1}}, "all methods": {"on_each_member's_sign": {"agree": 2, "disagree": 0}, "on_each_pair's_order": {"agree": 0, "disagree": 0, "too_close_to_tell": 1}}, "HSE06-D3(BJ) against r²SCAN+rVV10": {"on_each_member's_sign": {"agree": 2, "disagree": 0}, "on_each_pair's_order": {"agree": 0, "disagree": 0, "too_close_to_tell": 1}, "mean_difference": -0.07, "mean_absolute_difference_as_percent_of_the_mean_size": 5.5, "mean_absolute_difference_in_changes_between_members_as_percent_of_their_mean_size": null}, "rev-vdW-DF2 against r²SCAN+rVV10": {"on_each_member's_sign": {"agree": 2, "disagree": 0}, "on_each_pair's_order": {"agree": 0, "disagree": 0, "too_close_to_tell": 1}, "mean_difference": -0.15, "mean_absolute_difference_as_percent_of_the_mean_size": 11.9, "mean_absolute_difference_in_changes_between_members_as_percent_of_their_mean_size": null}, "ωB97M-V against r²SCAN+rVV10": {"on_each_member's_sign": {"agree": 2, "disagree": 0}, "on_each_pair's_order": {"agree": 0, "disagree": 0, "too_close_to_tell": 1}, "mean_difference": 0.085, "mean_absolute_difference_as_percent_of_the_mean_size": 6.7, "mean_absolute_difference_in_changes_between_members_as_percent_of_their_mean_size": null}, "CCSD(T) on a cluster against r²SCAN+rVV10": {"on_each_member's_sign": {"agree": 2, "disagree": 0}, "on_each_pair's_order": {"agree": 0, "disagree": 0, "too_close_to_tell": 1}, "mean_difference": 0.09, "mean_absolute_difference_as_percent_of_the_mean_size": 7.1, "mean_absolute_difference_in_changes_between_members_as_percent_of_their_mean_size": null}, "RPBE against r²SCAN+rVV10": {"on_each_member's_sign": {"agree": 2, "disagree": 0}, "on_each_pair's_order": {"agree": 0, "disagree": 0, "too_close_to_tell": 1}, "mean_difference": 0.37, "mean_absolute_difference_as_percent_of_the_mean_size": 29.2, "mean_absolute_difference_in_changes_between_members_as_percent_of_their_mean_size": null}}}, {"quantity": "the adsorption energy, in eV", "methods_and_checks": ["Plane-wave PAW DFT on slabs in the DFT code, with no zero-point terms. A learned potential proposed the structures, r²SCAN+rVV10 converged them, and any other method is a single point on those. This sort of step hasn't been checked against measurements. Where 17 of our saddles' energies from the gas were set against experiments, mostly for small molecules on silicon and metals, r²SCAN+rVV10 was off by 0.38 eV on average (70% of their mean size), and too low in 16. On the same structures the error was 0.30 eV (55%) in rev-vdW-DF2, 0.28 eV (51%) in RPBE. RPBE has no dispersion term, so can put a state that dispersion binds, as it does a large adsorbed molecule, far too high. The methods' agreement is therefore also counted without it. A value “on a cluster” is a hybrid's on the slab, corrected to the named method on a cluster that is cut from it, and so isn't independent of that hybrid's."], "members": [{"member": "Ge, at a surface Ge atom", "r²SCAN+rVV10": -0.24, "CCSD(T) on a cluster": -0.31, "HSE06-D3(BJ)": -0.37, "rev-vdW-DF2": -0.23, "RPBE": 0.17, "ωB97M-V": -0.31}, {"member": "Si, at a surface Si atom", "note": "Its own record lists a doubt.", "r²SCAN+rVV10": -0.23, "CCSD(T) on a cluster": -0.3, "HSE06-D3(BJ)": -0.36, "rev-vdW-DF2": -0.24, "RPBE": 0.16, "ωB97M-V": -0.3}], "agreement": {"margin": 0.03, "all methods but CCSD(T) on a cluster and RPBE": {"on_each_member's_sign": {"agree": 2, "disagree": 0}, "on_each_pair's_order": {"agree": 0, "disagree": 0, "too_close_to_tell": 1}}, "all methods": {"on_each_member's_sign": {"agree": 0, "disagree": 2}, "on_each_pair's_order": {"agree": 0, "disagree": 0, "too_close_to_tell": 1}}, "HSE06-D3(BJ) against r²SCAN+rVV10": {"on_each_member's_sign": {"agree": 2, "disagree": 0}, "on_each_pair's_order": {"agree": 0, "disagree": 0, "too_close_to_tell": 1}, "mean_difference": -0.13, "mean_absolute_difference_as_percent_of_the_mean_size": 55.3, "mean_absolute_difference_in_changes_between_members_as_percent_of_their_mean_size": null}, "rev-vdW-DF2 against r²SCAN+rVV10": {"on_each_member's_sign": {"agree": 2, "disagree": 0}, "on_each_pair's_order": {"agree": 0, "disagree": 0, "too_close_to_tell": 1}, "mean_difference": 0.0, "mean_absolute_difference_as_percent_of_the_mean_size": 4.3, "mean_absolute_difference_in_changes_between_members_as_percent_of_their_mean_size": null}, "ωB97M-V against r²SCAN+rVV10": {"on_each_member's_sign": {"agree": 2, "disagree": 0}, "on_each_pair's_order": {"agree": 0, "disagree": 0, "too_close_to_tell": 1}, "mean_difference": -0.07, "mean_absolute_difference_as_percent_of_the_mean_size": 29.8, "mean_absolute_difference_in_changes_between_members_as_percent_of_their_mean_size": null}, "CCSD(T) on a cluster against r²SCAN+rVV10": {"on_each_member's_sign": {"agree": 2, "disagree": 0}, "on_each_pair's_order": {"agree": 0, "disagree": 0, "too_close_to_tell": 1}, "mean_difference": -0.07, "mean_absolute_difference_as_percent_of_the_mean_size": 29.8, "mean_absolute_difference_in_changes_between_members_as_percent_of_their_mean_size": null}, "RPBE against r²SCAN+rVV10": {"on_each_member's_sign": {"agree": 0, "disagree": 2}, "on_each_pair's_order": {"agree": 0, "disagree": 0, "too_close_to_tell": 1}, "mean_difference": 0.4, "mean_absolute_difference_as_percent_of_the_mean_size": 170.2, "mean_absolute_difference_in_changes_between_members_as_percent_of_their_mean_size": null}}}, {"quantity": "the reaction energy, in eV", "methods_and_checks": ["Plane-wave PAW DFT on slabs in the DFT code, with no zero-point terms. A learned potential proposed the structures, r²SCAN+rVV10 converged them, and any other method is a single point on those. This sort of step hasn't been checked against measurements. Where 17 of our saddles' energies from the gas were set against experiments, mostly for small molecules on silicon and metals, r²SCAN+rVV10 was off by 0.38 eV on average (70% of their mean size), and too low in 16. On the same structures the error was 0.30 eV (55%) in rev-vdW-DF2, 0.28 eV (51%) in RPBE. RPBE has no dispersion term, so can put a state that dispersion binds, as it does a large adsorbed molecule, far too high. The methods' agreement is therefore also counted without it. A value “on a cluster” is a hybrid's on the slab, corrected to the named method on a cluster that is cut from it, and so isn't independent of that hybrid's."], "members": [{"member": "Ge, at a surface Ge atom", "r²SCAN+rVV10": -0.22, "CCSD(T) on a cluster": -0.27, "HSE06-D3(BJ)": -0.33, "rev-vdW-DF2": -0.23, "RPBE": 0.05, "ωB97M-V": -0.25}, {"member": "Si, at a surface Si atom", "note": "Its own record lists a doubt.", "r²SCAN+rVV10": -0.06, "CCSD(T) on a cluster": -0.1, "HSE06-D3(BJ)": -0.18, "rev-vdW-DF2": -0.07, "RPBE": 0.22, "ωB97M-V": -0.09}], "agreement": {"margin": 0.03, "all methods but CCSD(T) on a cluster and RPBE": {"on_each_member's_sign": {"agree": 2, "disagree": 0}, "on_each_pair's_order": {"agree": 1, "disagree": 0}}, "all methods": {"on_each_member's_sign": {"agree": 0, "disagree": 2}, "on_each_pair's_order": {"agree": 1, "disagree": 0}}, "HSE06-D3(BJ) against r²SCAN+rVV10": {"on_each_member's_sign": {"agree": 2, "disagree": 0}, "on_each_pair's_order": {"agree": 1, "disagree": 0}, "mean_difference": -0.115, "mean_absolute_difference_as_percent_of_the_mean_size": 82.1, "mean_absolute_difference_in_changes_between_members_as_percent_of_their_mean_size": 6.2}, "rev-vdW-DF2 against r²SCAN+rVV10": {"on_each_member's_sign": {"agree": 2, "disagree": 0}, "on_each_pair's_order": {"agree": 1, "disagree": 0}, "mean_difference": -0.01, "mean_absolute_difference_as_percent_of_the_mean_size": 7.1, "mean_absolute_difference_in_changes_between_members_as_percent_of_their_mean_size": 0.0}, "ωB97M-V against r²SCAN+rVV10": {"on_each_member's_sign": {"agree": 2, "disagree": 0}, "on_each_pair's_order": {"agree": 1, "disagree": 0}, "mean_difference": -0.03, "mean_absolute_difference_as_percent_of_the_mean_size": 21.4, "mean_absolute_difference_in_changes_between_members_as_percent_of_their_mean_size": 0.0}, "CCSD(T) on a cluster against r²SCAN+rVV10": {"on_each_member's_sign": {"agree": 2, "disagree": 0}, "on_each_pair's_order": {"agree": 1, "disagree": 0}, "mean_difference": -0.045, "mean_absolute_difference_as_percent_of_the_mean_size": 32.1, "mean_absolute_difference_in_changes_between_members_as_percent_of_their_mean_size": 6.3}, "RPBE against r²SCAN+rVV10": {"on_each_member's_sign": {"agree": 0, "disagree": 2}, "on_each_pair's_order": {"agree": 1, "disagree": 0}, "mean_difference": 0.275, "mean_absolute_difference_as_percent_of_the_mean_size": 196.4, "mean_absolute_difference_in_changes_between_members_as_percent_of_their_mean_size": 6.3}}}]}